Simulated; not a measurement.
{"formula": "LiAlO2", "space_group": "P4_12_12", "property": "relaxed structure and ground state", "method": {"name": "revPBE+D3", "program": "dft", "in_general": "The crystal is relaxed with density functional theory in a plane-wave PAW code, using revPBE+D3, with spin. That is revPBE, a GGA functional, with the D3(BJ) correction for dispersion forces. DFT starts from a learned potential's guess (PET-MAD or PET-OMat) where that lies near the starting structure, and from the starting structure too where the guess goes far. A few collinear magnetic orders are tried wherever a moment survives, and the relaxation keeps the starting symmetry unless such an order lowers it. All this is at 0 K, for perfectly ordered crystals, without zero-point energy, spin–orbit coupling or a Hubbard U."}, "values": {"volume_Å3_per_atom": 10.35, "density_g_per_cm3": 2.64, "formation_energy_eV_per_atom": -2.704, "band_gap_eV": 4.93, "least_direct_gap_eV": 4.93, "magnetic_order": "none"}, "structure": {"cell": {"a": 5.143, "c": 6.259}, "sites": [["Li", "4a", 0.1871, 0.1871, 0], ["Al", "4a", 0.8251, 0.8251, 0], ["O", "8b", 0.1683, 0.7931, 0.9809]], "relaxed_in": "revPBE+D3", "starting_structure": "a measured one from the Crystallography Open Database", "before_relaxation": {"space_group": "P4_12_12", "cell": {"a": 5.159, "c": 6.27}, "sites": [["Li", "4a", 0.1864, 0.1864, 0], ["Al", "4a", 0.8261, 0.8261, 0], ["O", "8b", 0.1631, 0.7903, 0.9774]]}}, "measured": ["Measured at 345 K: a = 5.159 Å and c = 6.270 Å (Wiedemann et al., Chemistry of Materials, 2016; COD 4002659). The relaxed volume is 0.8% smaller. In the measured cell, the relaxed fractional coordinates put every atom within 0.04 Å of its measured place."], "notes_on_the_results": {"notes": ["Relaxed LiAlO₂: space group P4_12_12, 16 atoms in the primitive cell, 10.35 Å³ per atom, 2.64 g/cm³", "Neighbours: Li has 4 O (2 at 1.92 and 2 at 2.03 Å) [LiO₄, with angles of 85, 110, 111 and 123°]. Al has 4 O (2 at 1.76 and 2 at 1.78 Å) [AlO₄ tetrahedron, angles 101 to 112°]. O has 2 Al at 1.76 and 1.78 Å and 2 Li at 1.92 and 2.03 Å. The shortest Li–Al distance is 2.63 Å, Li–Li 3.08 Å and Al–Al 3.11 Å.", "Formation energy: −2.704 eV per atom, from bcc Li (space group Im-3m), fcc Al (space group Fm-3m) and O₂ molecules.", "Magnetism: no moments survive from a start with parallel spins.", "Band gap (revPBE+D3): 4.93 eV, direct, at Γ."]}, "run_times": {"this_calculation": ["revPBE+D3 single point, 2 runs (16 atoms): 11 s (216 k-points) and 14 s (64 k-points, spin-polarised) on 4 vCPUs (Intel Xeon).", "revPBE+D3 relaxation (16 atoms, 64 k-points, 6 steps): 13 s on 4 vCPUs (Intel Xeon).", "revPBE+D3 single point with band energies, 2 runs (16 atoms, 64 k-points): 9 s (bands at 3 k-points) and 22 s (bands at 58 k-points) on 4 vCPUs (Intel Xeon).", "s-dftd3, D3 dispersion energies at several volumes (16 atoms): 1 s on 4 vCPUs (Intel Xeon).", "Together these used 4.7 vCPU-minutes."]}}